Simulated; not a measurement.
{"formula": "SnO", "space_group": "I4/m", "property": "Bader charges", "method": {"name": "r²SCAN+rVV10, with Bader's analysis of the density", "program": "our DFT code", "known_error": "In our tests on over 100 crystals, our DFT code's and VASP's mean charges of an element differed by 0.01 e in the median, and by about 0.3 e at most, in perchlorates, where our DFT code's match a calculation with all the electrons."}, "notes": ["A Bader charge is not an oxidation state: in a salt it's usually smaller, and in an alloy it also counts how the atoms share the space.", "Our own script averages the atoms' charges, and gives any maximum of the density on a bond between two like atoms of a non-metal or metalloid to those atoms.", "The values leave out spin–orbit coupling.", "The remaining notes are on the crystal's structure and ground state.", "The gap in r²SCAN+rVV10 is typically 20 to 30% too narrow, by our tests."], "caution": "The crystal's structure or ground state is in some doubt; see the notes after the results.", "values": {"mean_charges_e": {"Sn": 1.33, "O": -1.33}, "mean_basin_volumes_Å3": {"Sn": 27.0, "O": 15.6}}, "structure": {"cell": {"a": 10.251, "c": 3.256}, "sites": [["Sn", "8h", 0.0548, 0.2678, 0], ["O", "8h", 0.1217, 0.6287, 0]], "relaxed_in": "r²SCAN+rVV10", "starting_structure": "a calculated one from the Alexandria database"}, "ground_state": {"method": "r²SCAN+rVV10", "program": "our DFT code", "energy_above_hull_meV_per_atom": 162, "magnetic_order": "none"}, "notes_on_the_results": {"notes": ["The remaining notes are on the crystal's structure and ground state.", "Another structure of this formula, a measured one (COD 1100021) in space group P4/nmm, lies 123 meV per atom below the crystal."]}, "run_times": {"this_property": ["Our DFT code, r²SCAN+rVV10 single point with Bader charges (8 atoms, 324 k-points): 17 s on 4 vCPUs (AMD EPYC)."]}}